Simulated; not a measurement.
{"formula": "Fe3Cm(BO3)4", "space_group": "R32", "property": "orbital make-up of the electronic states", "method": {"name": "r²SCAN+U (U = 2.5 eV on Fe), with Löwdin's projections of the states", "program": "our DFT code", "known_error": "In our tests on eleven compounds of Cr to Ni, VASP's U, which acts on other orbitals than our DFT code's, gave the d states 1 to 9 points more of the valence edge, in one made the lowest empty state another band's, and moved the d states' centre up by up to 0.4 eV and the anion's p down by up to 0.6 in the five where those were compared, while another choice of orbitals often changes a share by 10 to 60% of itself."}, "notes": ["Our DFT code projects the states on free atoms' orbitals, made orthogonal by Löwdin's method, and our own script averages over energy, so counts and shares are approximate.", "A shell's centre is the mean energy of the middle 80% of its filled states, over all its element's atoms, and its marks are the means around their 10% and 90% points. Its count includes its share of the bonds, so a formally empty shell has one too.", "What a shell has below the lowest energy that is counted, as in the 2s bands of N, O and F, is left out, so its count can be short.", "Energies are from the valence-band top, and states are counted down to −12 eV. A shell may have gaps between its marks, so its centre is a mean and needn't be a level. Weight in a distant band can pull a mark far out, and the centre too.", "The U lowers the filled states of the shell that it acts on and raises the empty ones, so these figures depend on its size.", "In reality the 5f states of Cm are much changed by spin–orbit coupling and by correlation, which are left out, so their figures are only a rough guide.", "The shares of the highest filled and the lowest empty state are means over any states that are degenerate with them. Those within 0.3 eV can differ, since a flatter band nearby can outweigh that state.", "The rest of the states lies in shells that aren't named, such as most elements' outer s, or in no orbital, as between the atoms. Most metals' empty p shells aren't projected on, so their neighbours' counts and shares take in part of that weight.", "The d shell of Cm is wide enough to take in part of the neighbours' states, so its weight in the filled states can be too high.", "The remaining notes are on the crystal's structure and ground state.", "Nearly all the compounds of Cm from which the hull is built are copies of like elements' compounds, so a missing competing phase is likelier than usual.", "In our tests on oxides, the gap in r²SCAN with a U missed measured ones by 0.5 eV on average, and was about as often too wide as too narrow.", "With spin–orbit coupling a gap in r²SCAN+U is usually too narrow, so it needn't be nearer the real one than the gap without.", "r²SCAN+U can choose the wrong magnetic order, or give one to a crystal that really has none."], "caution": "The crystal's structure or ground state is in some doubt; see the notes after the results.", "structure": {"cell": {"a": 9.607, "c": 7.625}, "sites": [["Fe", "9d", 0.5493, 0, 0], ["Cm", "3a", 0, 0, 0], ["B", "3b", 0, 0, 0.5], ["B", "9e", 0.448, 0, 0.5], ["O", "9e", 0.5913, 0, 0.5], ["O", "9e", 0.8564, 0, 0.5], ["O", "18f", 0.0244, 0.2131, 0.1844]], "relaxed_in": "r²SCAN+U (U = 2.5 eV on Fe)", "starting_structure": "a guess, made by putting other elements into another crystal's structure, with its cell estimated from like compounds, by learned potentials and a fit to DFT's volumes"}, "values": {"filled_shells": {"Fe 3d": {"electrons_per_atom": 5.6, "centre_eV": -5.88, "lower_mark_eV": -7.6, "upper_mark_eV": -2.0}, "Cm 6d": {"electrons_per_atom": 1.1, "centre_eV": -3.51, "lower_mark_eV": -6.3, "upper_mark_eV": -1.2}, "Cm 5f": {"electrons_per_atom": 7.1, "centre_eV": -0.86, "lower_mark_eV": -2.1, "upper_mark_eV": -0.4}, "B 2p": {"electrons_per_atom": 1.0, "centre_eV": -4.83, "lower_mark_eV": -6.8, "upper_mark_eV": -2.6}, "O 2p": {"electrons_per_atom": 5.0, "centre_eV": -3.21, "lower_mark_eV": -6.7, "upper_mark_eV": -0.8}}, "shares_within_0.3_eV_of_the_valence_band_top_percent": {"O 2p": 80, "Cm 5f": 10, "Fe 3d": 8, "Cm 6d": 1, "the rest": 2}, "shares_within_0.3_eV_of_the_conduction_band_bottom_percent": {"Fe 3d": 92, "O 2p": 6, "B 2p": 1, "the rest": 1}, "shares_of_the_highest_filled_state_percent": {"O 2p": 87, "Fe 3d": 8, "Cm 5f": 1, "Cm 6d": 1, "the rest": 2}, "shares_of_the_lowest_empty_state_percent": {"Fe 3d": 92, "O 2p": 4, "B 2p": 2, "Cm 6d": 1, "the rest": 1}}, "ground_state": {"method": "r²SCAN+U", "program": "our DFT code", "energy_above_hull_meV_per_atom": 12, "magnetic_order": "antiferromagnetic"}, "notes_on_the_results": {"notes": ["The remaining notes are on the crystal's structure and ground state.", "The ground state's band edges weren't searched for again with spin–orbit coupling, so its gap with that may be too wide."]}, "run_times": {"this_property": ["Our DFT code, r²SCAN+U single point with density of states (40 atoms, 4×4×4 k-mesh, 8×8×8 k-mesh for the density of states, spin-polarised): 2.6 min on 16 vCPUs (Intel Xeon)."]}}